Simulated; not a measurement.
{"formula": "MgRhOsO6", "space_group": "P4_2nm", "property": "relaxed structure and formation energy", "method": {"name": "r²SCAN", "program": "dft", "known_error": "On oxides and halides in our tests, it missed measured formation enthalpies by 0.07 eV per atom and volumes by 1% on average. Its competing phases and elements may have used any of our builds. Put on one zero, their energies agreed within 0.13 meV per atom in nine of ten, but about one magnetic run in fifty ended in another state."}, "notes": ["A learned potential took the relaxation's first steps, and DFT finished it. No distortion of lower symmetry was looked for, except any that an order of spins or orbitals brings, so the crystal may be unstable against one.", "The values with spin–orbit coupling rest on a further run, with no atom moved and the spins started along c. All the others leave it out.", "The hull is built from a list of measured and predicted phases of these elements, in the same method. Most of those were relaxed by a learned potential and then loosely by DFT, which in a few left the potential's cell as it was.", "In our tests the cohesive energies of 22 transition metals missed by 0.4 eV per atom on average, and a compound carries its elements' errors in proportion.", "A label such as O1 counts that element's sites, in the structure's order.", "The formation energy is relative to hcp Mg, fcc Rh, hcp Os and O₂ molecules.", "Our list of phases has no other structure of this formula, so none was compared.", "Its gap is called direct or indirect in the zone of the magnetic cell, which is twice as large as the crystal's primitive cell and folds its bands.", "Its band edges weren't searched for again with spin–orbit coupling, so its gap with that may be too wide. Its two gaps alone don't show whether spin–orbit coupling has inverted the bands.", "The magnetic orders were compared without spin–orbit coupling, which is strong on Os, and can change which is lowest.", "r²SCAN can choose the wrong magnetic order, or give one to a crystal that really has none."], "caution": "Some of these results are doubtful; see the notes after them.", "values": {"formation_energy_eV_per_atom": -1.486, "energy_above_hull_meV_per_atom": 6, "cohesive_energy_eV_per_atom": 5.08, "band_gap_eV": 0.18, "gap_is_direct": false, "least_direct_gap_eV": 0.23, "density_g_per_cm3": 7.21, "volume_Å3_per_atom": 10.58, "magnetic_order": "antiferromagnetic", "kind_of_order_is_decided_in_this_method": true, "net_moment_μB_per_formula_unit": 0.0, "formation_energy_with_spin_orbit_eV_per_atom": -1.49, "band_gap_with_spin_orbit_eV": 0.17, "dimensions_of_bonding": 3, "is_polar": true, "nearest_neighbours_Å": {"Os–O": 1.89, "Rh–O": 1.97, "Mg–O": 2.03}, "neighbours": {"Mg": "6 O (2 at 2.03, 2 at 2.04 and 2 at 2.05 Å) [MgO₆ octahedron, angles 76 to 100°]", "Rh": "6 O (2 at 1.97 and 4 at 2.00 Å) [RhO₆ octahedron, angles 74 to 101°]", "Os": "6 O (4 at 1.89 and 2 at 1.91 Å) [OsO₆ octahedron, angles 78 to 99°]", "O1": "1 Os at 1.91 Å, 1 Rh at 2.00 Å and 1 Mg at 2.03 Å", "O2": "1 Os at 1.89 Å, 1 Rh at 1.97 Å and 1 Mg at 2.05 Å", "O3": "1 Os at 1.89 Å, 1 Rh at 2.00 Å and 1 Mg at 2.04 Å"}, "shortest_distances_of_other_pairs_Å": {"Mg–Rh": 3.0, "Mg–Os": 3.02, "Rh–Os": 3.09}, "lowest_mixture_of_other_formulas": [{"formula": "Rh2OsO6", "space_group": "P4_2/mnm", "share_of_atoms": 0.5, "formation_energy_eV_per_atom": -1.095, "structure_is_from": "Alexandria"}, {"formula": "OsO4", "space_group": "C2/c", "share_of_atoms": 0.278, "formation_energy_eV_per_atom": -1.023, "structure_is_from": "the Materials Project"}, {"formula": "MgO", "space_group": "Fm-3m", "share_of_atoms": 0.222, "formation_energy_eV_per_atom": -2.973, "structure_is_from": "the Materials Project"}], "energy_above_that_mixture_meV_per_atom": 6}, "structure": {"cell": {"a": 4.573, "c": 9.106}, "sites": [["Mg", "2a", 0, 0, 0], ["Rh", "2a", 0, 0, 0.3293], ["Os", "2a", 0, 0, 0.6683], ["O", "4c", 0.1855, 0.1855, 0.5051], ["O", "4c", 0.1959, 0.1959, 0.8226], ["O", "4c", 0.2085, 0.2085, 0.1676]], "relaxed_in": "r²SCAN", "before_relaxation": {"source": "a calculated one from the Alexandria database", "space_group": "P4_2nm", "cell": {"a": 4.637, "c": 9.219}, "sites": [["Mg", "2a", 0, 0, 0], ["Rh", "2a", 0, 0, 0.3291], ["Os", "2a", 0, 0, 0.6687], ["O", "4c", 0.185, 0.185, 0.5049], ["O", "4c", 0.1962, 0.1962, 0.8222], ["O", "4c", 0.2086, 0.2086, 0.1669]]}}, "notes_on_the_results": {"notes": ["Through its 6 O, Mg shares edges with 1 Rh and 1 Os, and corners with 4 Rh and 4 Os. Through its 6 O, Rh shares edges with 1 Mg and 1 Os, and corners with 4 Mg and 4 Os. Through its 6 O, Os shares edges with 1 Mg and 1 Rh, and corners with 4 Mg and 4 Rh.", "Without a U, the gap in r²SCAN of a compound with moments on an open d shell can be several times too narrow."]}, "run_times": {"relaxation_and_ground_state": ["The learned potential PET-MAD, first guess at the structure, which DFT may not use (18 atoms): 16 s on 4 vCPUs (AMD EPYC).", "r²SCAN single point, 8 runs (18 atoms): from 8 s (100 k-points, light settings) to 29 s (150 k-points, spin-polarised, light settings) on 4 vCPUs, summing to 2.8 min.", "r²SCAN single point, 10 runs (spin-polarised): from 14 s (36 atoms, 75 k-points, light settings) to 1.7 min (36 atoms, 256 k-points) on 16 vCPUs (Intel Xeon), summing to 5.0 min.", "r²SCAN relaxation, 2 runs (spin-polarised): 41 s (18 atoms, 192 k-points, 6 steps) and 55 s (36 atoms, 60 k-points, 5 steps) on 16 vCPUs (Intel Xeon).", "r²SCAN single point with band energies, 3 runs (36 atoms, spin-polarised): from 22 s (32 k-points, bands at 12 k-points) to 3.3 min (256 k-points, bands at 113 k-points) on 16 vCPUs (Intel Xeon), summing to 5.7 min.", "r²SCAN+SOC single point with band energies (36 atoms, 32 k-points, bands at 12 k-points): 81 s on 16 vCPUs (Intel Xeon).", "Together these used 3.8 vCPU-hours."]}}